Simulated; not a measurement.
{"formula": "Ni2IrSe6", "space_group": "C2/m", "property": "one free layer's structure and bands, and the energy to peel it off the crystal", "method": {"name": "r²SCAN+rVV10", "program": "dft", "known_error": "In our tests its exfoliation energies lay within the wide scatter of measurements for three crystals and 35% under the one measurement for a fourth, and of gapless layers only graphene has been compared, whose work function it put 0.3 eV too low."}, "notes": ["Energies are for each Å² that the layer has in the crystal.", "The layer's values leave out spin–orbit coupling.", "The shortest contact between the crystal's layers is Se–Se.", "The layer was relaxed with about 14 Å of vacuum between its images, keeping its symmetry, and wasn't tested for distortions or unstable vibrations. Its cell is converged to about 0.3% by its stress, with any steps made between relaxations in fixed cells.", "The space group and the ground state are the bulk crystal's, as are the sizes of the errors in the later notes, though their warnings about the method hold for the layer too."], "structure": {"free_layer": {"layer_group_in_its_standard_setting": "c2/m11", "cell": {"a": 3.561, "b": 9.146, "gamma": 101.23}, "columns": ["element", "x", "y", "height_Å"], "atoms": [["Ni", 0.6692, 0.3385, -0.004], ["Ni", 0.3308, 0.6615, 0.004], ["Ir", 0.0, 0.0, 0.0], ["Se", 0.441, 0.8821, -1.351], ["Se", 0.1174, 0.2348, -1.3], ["Se", 0.7816, 0.5632, -1.262], ["Se", 0.2184, 0.4368, 1.262], ["Se", 0.8826, 0.7652, 1.3], ["Se", 0.559, 0.1179, 1.351]], "relaxed_in": "r²SCAN+rVV10"}, "bulk_crystal": {"cell": {"a": 11.843, "b": 3.608, "c": 7.94, "beta": 96.64}, "sites": [["Ni", "4i", 0.3294, 0, 0.6659], ["Ir", "2a", 0, 0, 0], ["Se", "4i", 0.1429, 0, 0.52], ["Se", "4i", 0.197, 0, 0.1419], ["Se", "4i", 0.4765, 0, 0.2052]], "relaxed_in": "r²SCAN+rVV10", "starting_structure": "a calculated one from the Alexandria database"}}, "values": {"exfoliation_energy_meV_per_Å2": 36.6, "exfoliation_energy_meV_per_atom": 137, "layer_band_gap_eV": 0.0, "layer_states_at_fermi_level_per_eV_per_atom": 0.27, "layer_work_function_eV": 5.47, "layer_magnetic_order": "none", "layer_thickness_between_outermost_nuclei_Å": 2.7, "layer_strain_when_freed_percent": {"least": -4.0, "greatest": -1.3}, "layer_spacing_in_the_crystal_Å": 5.0, "shortest_contact_between_layers_Å": 3.25}, "ground_state": {"method": "r²SCAN+rVV10", "program": "dft", "energy_above_hull_meV_per_atom": 21, "magnetic_order": "none"}, "run_times": {"this_property": ["r²SCAN+rVV10 single point, 13 runs (9 atoms): from 15 s (90 k-points, cell with vacuum) to 51 s (1,170 k-points) on 16 vCPUs (AMD EPYC), summing to 7.9 min.", "r²SCAN+rVV10 relaxation in a fixed cell, 5 runs (9 atoms, 90 k-points, cell with vacuum): from 19 s (4 steps) to 31 s (5 steps) on 16 vCPUs (AMD EPYC), summing to 1.9 min.", "r²SCAN+rVV10 single point with band energies (9 atoms, 96 k-points, bands at 114 k-points, cell with vacuum): 30 s on 16 vCPUs (AMD EPYC).", "Together these used 2.7 vCPU-hours."]}}